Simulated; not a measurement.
{"formula": "ScSbS3", "space_group": "P2_1/m", "property": "band gap under pressure", "method": {"name": "r²SCAN+rVV10, from cells of slightly less and more volume with the shape and atoms relaxed, at 0 K", "program": "dft", "known_error": "In our tests of r²SCAN on nine mostly stiff crystals without moments, the gap's dE/d ln V was on average 1.0 eV from the measured one and its dE/dP 7 meV per GPa, though a soft crystal's error per GPa can be many times that."}, "notes": ["Its molecules, chains or layers are only weakly bound to one another, so the modulus, and any slope per GPa, is rough.", "The slopes leave out spin–orbit coupling, which can change them.", "The remaining notes are on the crystal's structure and ground state.", "Without spin–orbit coupling, a narrow gap in r²SCAN+rVV10 of a compound of Sb, Te, Hg or Tl can be too wide as well as too narrow."], "values": {"gap_slope_with_pressure_meV_per_GPa": -82.5, "gap_slope_with_log_volume_eV": 2.61, "least_direct_gap_slope_with_log_volume_eV": 2.52, "hydrostatic_bulk_modulus_GPa": 31.7}, "structure": {"cell": {"a": 6.814, "b": 3.745, "c": 9.112, "beta": 90.61}, "sites": [["Sc", "2e", 0.068, 0.25, 0.1784], ["Sb", "2e", 0.4193, 0.25, 0.8013], ["S", "2e", 0.0942, 0.25, 0.6704], ["S", "2e", 0.4033, 0.25, 0.3361], ["S", "2e", 0.7871, 0.25, 0.9872]], "relaxed_in": "r²SCAN+rVV10", "starting_structure": "a calculated one from the Alexandria database"}, "ground_state": {"method": "r²SCAN+rVV10", "program": "dft", "energy_above_hull_meV_per_atom": 48, "band_gap_eV": 0.89, "band_gap_with_spin_orbit_eV": 0.87, "magnetic_order": "none"}, "notes_on_the_results": {"notes": ["With 2% less and more volume (steps of 0.02 in ln V), and the shape and atoms relaxed, the pressure changes by +0.72 and −0.55 GPa, which is a bulk modulus of 31.7 GPa. Each 1% of volume changes a by 0.14%, b by 0.14% and c by 0.72%, and the angles too.", "The r²SCAN+rVV10 gap changes by −55 meV when squeezed and by +50 meV when stretched, so dE/d ln V is 2.61 eV and dE/dP is −82.5 meV per GPa.", "The least direct gap changes by −54 meV when squeezed and by +47 meV when stretched, so its dE/d ln V is 2.52 eV and its dE/dP is −79.6 meV per GPa."]}, "run_times": {"this_property": ["r²SCAN+rVV10 relaxation in a fixed cell, 7 runs (10 atoms, 168 k-points): from 12 s (3 steps) to 19 s (6 steps) on 16 vCPUs (AMD EPYC), summing to 1.7 min.", "r²SCAN+rVV10 single point with band energies, 3 runs (10 atoms, bands at 55 k-points): from 6 s (108 k-points) to 7 s (96 k-points) on 16 vCPUs (AMD EPYC), summing to 20 s.", "Together these used 33 vCPU-minutes."]}}